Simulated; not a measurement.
{"property": "core-level binding energies and their shifts (XPS)", "surface": "zinc-blende ZnS(110), with one H₂S for each top Zn, a third of them split into SH and H", "species": "EtSH (ethanethiol), after a reaction on the surface. Its S is bonded to 1 Zn of the surface. H2S came loose from the slab. Within the slab 1 S–Zn bond opened.", "structure_from": "r²SCAN+rVV10 in our DFT code relaxed it, after a search with a learned potential. That search was for the whole adsorbate and met this product on the way, so other products may lie lower, and the barrier to it wasn't calculated. In that functional it lies at -0.52 eV from the clean slab and the free adsorbate.", "slab": "The slab was cut from the bulk crystal, with 5 atomic layers and a bare, relaxed back. The lowest 2 are held. The top's arrangement is the lowest in DFT of several that annealing with the learned potential PET-MAD-S proposed. Here its cell has 30 Zn, 37 S, 18 H and 2 C in all, on 1.22 nm², which makes 0.82 of the added species per nm². Its whole H₂S molecules would probably leave at the temperatures of deposition. The clean face is metastable, as a rearranged form of a slab of 78 atoms lies about 0.1 eV lower in r²SCAN+rVV10.", "definition": "A binding energy is the energy that takes one electron out of that atom's core shell, with the other electrons relaxed and the nuclei held, as in the main line of an X-ray photoelectron spectrum (XPS). It counts from the clean face's vacuum level, with the substrate's own lines held where they are on the clean face, as spectra are aligned in practice. A measured spectrum counts from the sample's Fermi level, and so lies several eV lower, so it's the distances between the lines here, the substrate's included, that compare with one. A shift is this line less the other, so that a positive one is a higher binding energy. Its initial-state part is the change in the depth of the shell's Kohn–Sham level without a hole, and its final-state part is the rest, which is negative where the hole is better screened. Satellites, multiplets and vibrations are left out.", "method": "Plane-wave PAW DFT in VASP 6.6.1, in r²SCAN, HSE06 and PBEsol, all on that one structure, with a cutoff of 450 eV, real-space projectors, Gaussian smearing of 0.05 eV, a shifted 2×2 mesh, and the Coulomb kernel cut off across the vacuum. The PAW files are Zn, S_GW, H and C. Each energy is the difference of two self-consistent total energies, with and without the hole (ΔSCF). The hole is spherical and has no spin, and the rest of the core is frozen. The runs have no spin. The electron leaves the slab. Our own classical correction turns the thin slab, with a hole in every cell, into a thick solid with one hole. It treats the hole as a charge in a layered dielectric (after Komsa and Pasquarello, Phys. Rev. Lett. 110, 095505, 2013), whose permittivity is the slab's own answer to a field in r²SCAN. With a hole the bands' fillings are held, with few or no empty bands, so VASP's warnings of too few bands and of their order are expected. The energy is minimised until a step gains under 3 meV, or for at most 16 steps (twice, if those still gain over 30), in PBEsol from the ground state's orbitals, and then in each other functional from the last one's. That aims at the state which grows out of the ground state, though where the hole pulls an empty level down, electrons can drift into it. HSE06 took one point of that mesh, plus r²SCAN's change from there to the whole mesh. Charges are Bader's, from critic2, and count the hole's own. They're only a rough guide to a shift, since a hole makes its atom's basin swell, and the border between two atoms of one element moves easily. So a species' gain of Bader electrons overstates what the hole draws from the slab, most of all where its atom is bonded to the surface. A bond here is a distance within about 0.4 Å of the sum of two covalent radii.", "scale": "The calculation gives only differences, so each functional is made to match one measured line of each element, which no shift depends on: S 2p3/2 at 170.2 eV in H2S gas (as given by Jolly, 1980); C 1s at 290.84 eV in CH4 gas (as given by Wang and Chong, 2025); Zn 2p3/2 at 1021.8 eV from the Fermi level in zinc (as given by the X-Ray Data Booklet), with HSE06 made to match r²SCAN on ZnMe2 gas instead. ", "known_errors": "Our lab check was on bare and ended faces of Si, Ge, diamond and SiC, small organic molecules on Si and Ge, and bare III–V faces. r²SCAN missed 31 measured shifts between two lines of one element in one sample by 0.12 eV on average, or 25% of their mean size (HSE06 by 0.12 eV and PBEsol by 0.14 eV), and by 0.6 at most, and had the right sign in 24 of the 25 of 0.2 eV or more. It missed 6 distances between lines of unlike elements by 0.17 eV on average, or 0.06% (HSE06 by 0.16 eV and PBEsol by 0.24 eV), and by 0.3 at most. In a change of those from one species or surface to another it missed by 0.23 eV, or 25% of the changes' mean size. That met our own marks. It had no case like this one, with such a species on this sort of substrate, so these values' errors may be larger. The scale of Zn is set in a metallic crystal, and carries over to other materials less well. On such scales r²SCAN's binding energies of gases were off from measurements by -0.1 to +0.1 eV for Sn, -1.2 to -0.3 eV for Ti, -1.1 to -0.3 eV for Cr, +0.3 to +0.4 eV for Fe and +0.2 to +0.9 eV for Co (at most 0.3%), and no other element was tested. A distance between such a line and another element's has that error too, and shifts between like compounds should be surer. On the molecules by which we chose the PAW files, r²SCAN's shifts differed on average from those of all-electron PySCF, whose whole core relaxes, by 0.29 eV for S (6%; 6 molecules; 0.05 eV in the final-state part alone), 0.05 eV for C (1%; 10 molecules; 0.03 eV in the final-state part alone) and 0.14 eV for Zn (6%; 3 molecules; 0.29 eV in the final-state part alone). In tests on a few insulators and semiconductors, a line moved by 0.03 eV on average and 0.16 at most with the holes twice as far apart, at the same coverage (21 holes, in PBEsol); by 0.03 eV on average and 0.10 at most with a thicker slab (9 holes, in PBEsol); by 0.01 eV on average and 0.08 at most with a finer k-mesh (15 holes, in PBEsol); by 0.03 eV on average and 0.13 at most with a cutoff of 600 eV and exact projectors (9 holes, in r²SCAN). Between our thin slabs of one compound, the distance of the substrate's own lines from each other varies by up to about 0.4 eV (0.7 in SrTiO₃). No shift of a surface species from a free molecule was checked against measurements, and such a one also has the error of the face's vacuum level. The lines are for this coverage, and include the field of the species in the other cells. In three PBEsol tests outside metals, a quarter of the coverage moved a line by 0.14 to 0.37 eV, or 14 to 27% of the species' change to the vacuum level. A line also depends on its structure: bonds 0.02 Å shorter moved one molecule's Hf 4f by 0.22 eV.", "substrate": {"about": "Its own lines are of a hole on one atom near the clean slab's middle, which is only 6 Å under its outermost atoms, moved by their initial-state shifts to the mean of that element's atoms there.", "binding_energy_eV": {"Zn 2p3/2": {"r²SCAN": 1026.57, "HSE06": 1026.63, "PBEsol": 1026.46}, "S 2p3/2": {"r²SCAN": 166.37, "HSE06": 166.36, "PBEsol": 166.47}}, "electronic_permittivity_in_the_slab's_middle_in_r²SCAN": 5.4, "change_of_the_vacuum_level_from_the_clean_face's_in_r²SCAN_eV": -0.16}, "lines": [{"line": "S 2p3/2", "atom": "S1", "which_is": "S in C2H6S, bonded to H and C, and to Zn of the surface", "atoms_like_it_with_itself": 1, "bond_lengths_ang": {"H": [1.37], "C": [1.83], "surface Zn": [2.44]}, "hydrogen_bonds": ["donated to S, 2.39 Å from the H"], "height_over_the_clean_face's_outermost_heavy_atom_ang": 0.0, "binding_energy_eV": {"r²SCAN": 168.29, "HSE06": 168.35, "PBEsol": 168.25}, "shifts": [{"from": "the substrate's own line", "eV": {"r²SCAN": 1.92, "HSE06": 1.99, "PBEsol": 1.78}, "initial-state_part_in_r²SCAN_eV": 1.07, "final-state_part_in_r²SCAN_eV": 0.85}, {"from": "free EtSH's S bonded to H and C", "eV": {"r²SCAN": -0.89, "HSE06": -0.84, "PBEsol": -0.97}, "initial-state_part_in_r²SCAN_eV": 1.17, "final-state_part_in_r²SCAN_eV": -2.06}], "in_r²SCAN": {"bader_charge_without_and_with_the_hole_e": [-0.11, -0.13], "species'_gain_of_bader_electrons_with_the_hole": 0.32, "correction_for_the_hole's_images_already_included_eV": 2.74}}, {"line": "C 1s", "atom": "C2", "which_is": "C in C2H6S, bonded to 2 H, C and S", "atoms_like_it_with_itself": 1, "bond_lengths_ang": {"H": [1.09, 1.09], "C": [1.51], "S": [1.83]}, "height_over_the_clean_face's_outermost_heavy_atom_ang": 1.2, "binding_energy_eV": {"r²SCAN": 290.42, "HSE06": 290.48, "PBEsol": 290.37}, "shifts": [{"from": "free EtSH's C bonded to 2 H, C and S", "eV": {"r²SCAN": -1.12, "HSE06": -1.08, "PBEsol": -1.22}, "initial-state_part_in_r²SCAN_eV": 0.46, "final-state_part_in_r²SCAN_eV": -1.58}], "in_r²SCAN": {"bader_charge_without_and_with_the_hole_e": [-0.03, -1.07], "species'_gain_of_bader_electrons_with_the_hole": 0.2, "correction_for_the_hole's_images_already_included_eV": 2.86}}, {"line": "C 1s", "atom": "C3", "which_is": "C in C2H6S, bonded to 3 H and C", "atoms_like_it_with_itself": 1, "bond_lengths_ang": {"H": [1.09, 1.09, 1.09], "C": [1.51]}, "height_over_the_clean_face's_outermost_heavy_atom_ang": 2.5, "binding_energy_eV": {"r²SCAN": 290.09, "HSE06": 290.1, "PBEsol": 290.04}, "shifts": [{"from": "free EtSH's C bonded to 3 H and C", "eV": {"r²SCAN": -0.81, "HSE06": -0.81, "PBEsol": -0.88}, "initial-state_part_in_r²SCAN_eV": 0.35, "final-state_part_in_r²SCAN_eV": -1.16}], "in_r²SCAN": {"bader_charge_without_and_with_the_hole_e": [0.04, -1.11], "species'_gain_of_bader_electrons_with_the_hole": 0.14, "correction_for_the_hole's_images_already_included_eV": 3.13}}, {"line": "Zn 2p3/2", "atom": "Zn4", "which_is": "surface Zn bonded to 3 S, and to S of the species", "atoms_like_it_with_itself": 1, "bond_lengths_ang": {"S": [2.29, 2.31, 2.34], "species S": [2.44]}, "height_over_the_clean_face's_outermost_heavy_atom_ang": -2.1, "binding_energy_eV": {"r²SCAN": 1026.51, "HSE06": 1026.57, "PBEsol": 1026.41}, "shifts": [{"from": "the substrate's own line", "eV": {"r²SCAN": -0.07, "HSE06": -0.07, "PBEsol": -0.05}, "initial-state_part_in_r²SCAN_eV": -0.18, "final-state_part_in_r²SCAN_eV": 0.11}], "in_r²SCAN": {"bader_charge_without_and_with_the_hole_e": [0.93, 1.41], "correction_for_the_hole's_images_already_included_eV": 2.53}}, {"line": "S 2p3/2", "atom": "S5", "which_is": "surface S bonded to 2 H", "atoms_like_it_with_itself": 1, "bond_lengths_ang": {"H": [1.35, 1.35]}, "hydrogen_bonds": ["donated to S, 2.67 Å from the H", "donated to S, 2.56 Å from the H"], "height_over_the_clean_face's_outermost_heavy_atom_ang": 1.9, "binding_energy_eV": {"r²SCAN": 168.15, "HSE06": 168.18, "PBEsol": 168.05}, "shifts": [{"from": "the substrate's own line", "eV": {"r²SCAN": 1.78, "HSE06": 1.82, "PBEsol": 1.57}, "initial-state_part_in_r²SCAN_eV": 0.25, "final-state_part_in_r²SCAN_eV": 1.53}], "in_r²SCAN": {"bader_charge_without_and_with_the_hole_e": [-0.08, -0.07], "correction_for_the_hole's_images_already_included_eV": 2.95}}], "agreement_of_the_functionals": {"shifts_whose_sign_they_agree_on": 5, "shifts_whose_sign_they_disagree_on": 0, "other_shifts_within_0.1_eV_of_zero_in_one_or_more": 1, "their_mean_span": "0.14 eV, or 13% of the shifts' mean size"}, "clean_face's_top_atoms'_binding_energies_in_r²SCAN_eV": ["S bonded to 2 H and Zn, 0.1 Å deep: 168.48", "Zn bonded to 4 S, 2.0 Å deep: 1026.65", "S bonded to H and Zn, 0.0 Å deep: 166.49", "S bonded to H and 3 Zn, 2.2 Å deep: 167.68", "S bonded to 3 Zn, 1.9 Å deep: 166.10", "S bonded to 4 Zn, 3.8 Å deep: 166.49", "Zn bonded to 4 S, 3.9 Å deep: 1026.50"], "structure": {"about": "In Å, with z along the outward normal. The atoms with lines are numbered, and the rest of the species and the slab's nearest atoms follow.", "cell_ang": [[11.391, 0.0, 0.0], [0.0, 10.739, 0.0], [0.0, 0.0, 23.0]], "atoms": ["S1 0.00 0.00 0.00", "C2 0.22 -1.37 1.20", "C3 0.61 -0.86 2.57", "Zn4 0.05 -1.34 -2.04", "S5 5.87 -2.51 1.96", "H 0.71 -1.71 3.26", "H 1.56 -0.34 2.54", "H -0.15 -0.19 2.97", "H 0.96 -2.05 0.78", "H -0.74 -1.88 1.20", "H 1.32 0.34 -0.05", "H 5.03 -1.53 1.58", "H 5.07 -3.46 1.43", "H 2.10 2.16 -1.10", "S 1.94 -2.62 -1.85", "S -1.87 -2.59 -1.85", "S 0.06 0.17 -3.83", "S 3.71 0.18 0.00", "H 6.24 -0.16 0.15", "H 5.70 -3.12 -1.05", "H 4.37 1.23 -0.54", "H 6.45 -4.98 -0.05", "Zn 3.62 -1.08 -1.91", "H 1.65 -5.21 -0.03", "S 0.26 -5.25 -0.03", "S 2.03 2.99 -2.17", "Zn 1.98 -3.76 -3.83", "Zn -1.84 -3.77 -3.83"]}, "run_times": ["the ground state of a slab in VASP, in PBEsol and then r²SCAN, with its answer to a field (87 atoms): 929 s on 16 vCPUs (AMD EPYC).", "the ground state of a slab in VASP, in PBEsol and then r²SCAN and then HSE06 (87 atoms): 1,256 s on 16 vCPUs (Intel Xeon).", "a core hole of a slab in VASP, in PBEsol and then r²SCAN, 5 runs (87 atoms): 290 to 573 s each on 16 vCPUs (AMD EPYC, Intel Xeon).", "a core hole of a slab in VASP, in PBEsol and then r²SCAN and then HSE06, 5 runs (87 atoms): 587 to 1,719 s each on 16 vCPUs (AMD EPYC, Intel Xeon)."]}